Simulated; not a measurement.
{"material": "amorphous SiO₂/largely crystalline HfO₂ with an oxide layer of 50% Ba and 50% Dy", "family": "dipole layers between amorphous silica and largely crystalline hafnia", "design": {"dopant": "Dy", "codopant": "Ba", "share": 50}, "added_cations_1e14_per_cm2": {"Ba": 3.63, "Dy": 3.63}, "method": "Learned potentials made this structure. NEP89 quenched the two films, and PET-MAD relaxed them, and then, with every mass set to 25 u, melted the middle of the stack at 5000 K, held it at 3200 K for 4.5 ps, cooled it to 1400 K in 9 ps and then to 100 K, and relaxed it. r²SCAN in our DFT code at 500 eV (PAW, Γ point, dipole correction) then relaxed it for up to 12 steps, towards 0.12 eV/Å. Atoms tagged 0 stayed where the potentials put them, and those tagged 2 moved as one body. The undoped stacks' and crystalline oxides' values were calculated beforehand in our DFT code, with the same PAW files. A threshold shift is the vacuum step of a blank, which is the same stack with a layer of HfO₂, less this stack's. The learned potential is poor for open 4f shells, so it melted Y in place of Dy, and only the DFT relaxation tells the two apart. There Dy is trivalent, with its 4f electrons held in the core, so their levels are left out of the gap.", "check_against_measurements": "This method missed its check: for six elements, differences between mean shifts were 0.32 V off, where 0.25 was allowed and predicting no change gives 0.44. That supports a large change's direction, and not its size. The other quantities are unchecked. No measured shift was compared for Ba. Measured with Dy alone, in other stacks: about −0.25 V from a 1 nm cap, of which an unknown share reached the interface (Van Elshocht et al., Journal of Vacuum Science and Technology B 27, 209, 2009).", "limits": "There is no silicon channel, gate metal or fixed charge, and the layer was put at the interface by hand. The potentials have no explicit long-range electrostatics. PET-MAD's energies favour large dipoles more than r²SCAN's do, so it probably exaggerates differences between layers. The slab's free faces can set its gap. The melt's height is fixed by an assumed volume for each oxide, which the added thickness mostly repeats.", "note": "This is one small glass. Its step scatters from glass to glass by 0.6 to 1.2 V, depending on the layer, so only the mean of many is a prediction. A state's shares are as our DFT code divides it among the atoms, and another division would give other shares.", "caution": "Some of these results are doubtful; see the notes after them.", "zero_of_the_shifts": "The blank only adds HfO₂ to HfO₂, which should shift nothing, yet its vacuum step lies 0.26 ± 0.05 V from that of the stack with no layer, for an unknown cause. So the zero of these shifts is unsure by about that much, and those from the blank were mostly more negative than the measured ones.", "threshold_shift_of_all_cells_V": {"mean": -0.98, "standard_error": 0.08, "cells": 128, "mean_from_the_stack_with_no_layer": -0.715}, "r2SCAN": {"vacuum_step_hafnia_less_silica_eV": -1.126, "slab_gap_eV": 3.837, "highest_filled_state_shares": {"Si": 0.01, "O": 0.95, "Hf": 0.01, "Ba": 0.02, "Dy": 0.01}, "lowest_empty_state_shares": {"Si": 0.0, "O": 0.44, "Hf": 0.54, "Ba": 0.02, "Dy": 0.01}, "threshold_shift_V": -1.276, "largest_force_left_eV_per_angstrom": 0.094, "dopants": {"Ba": {"effective_coordination_number": 5.79, "oxygen_bond_angstrom": 2.702, "share_of_its_oxygens_on_Si": 0.5, "share_of_its_oxygens_on_Hf": 0.5}, "Dy": {"effective_coordination_number": 4.96, "oxygen_bond_angstrom": 2.235, "share_of_its_oxygens_on_Si": 0.65, "share_of_its_oxygens_on_Hf": 0.41}}, "Si_O_Si_bridges": 41, "oxygens_on_one_Si": 14, "O_O_bonds": 0}, "structure_from_the_learned_potentials": {"cell_angstrom": [10.5, 10.5, 29.0], "elements": "Si O O O O O Si Si Si O O Si O O O O Si O Si O O Si Si O O O Si O O Si O O Si Si O Si O Si O O Si Si Si O O O O O Si O O O O O O O O O Si O O O Si O Si O Si O O O Si O Hf Hf Hf O O O O O O O O O O O O Hf Hf Hf O O Hf Hf Hf O Hf Hf O Hf Hf O O O O O Hf O O O Hf Hf O Hf O O O Hf O Hf O O O O O O O O Hf O O O O O O Hf Hf Hf O Hf O O O O Ba Dy O O O O O Ba O O Ba Dy Dy O Dy Ba O O", "tags": "111000101110100101011000000101000111100011001001010100101011011010010101222211222112211111121122212121211122111121112212211112222212212122211122111111111111111111", "positions_angstrom": [[8.696, 5.982, 11.138], [9.031, 5.311, 9.689], [4.037, 10.171, 9.528], [1.648, 9.165, 5.433], [3.771, 7.743, 5.055], [7.476, 1.032, 5.696], [4.067, 4.998, 13.714], [8.667, 5.42, 8.109], [9.855, 7.408, 15.715], [1.93, 1.483, 11.012], [5.653, 5.334, 13.018], [5.131, 8.196, 5.842], [0.346, 10.492, 12.563], [7.151, 5.95, 7.989], [3.136, 3.356, 6.998], [6.202, 8.616, 12.558], [9.757, 3.975, 6.086], [8.168, 4.826, 12.174], [4.71, 3.02, 6.97], [3.846, 3.021, 10.818], [1.923, 3.966, 9.376], [0.182, 9.459, 6.049], [2.316, 7.725, 5.751], [6.136, 0.165, 7.718], [9.752, 8.157, 5.711], [8.655, 4.036, 7.275], [6.038, 0.501, 6.158], [1.726, 9.393, 10.516], [9.465, 2.635, 5.281], [2.214, 3.107, 10.775], [4.958, 1.707, 6.032], [1.26, 6.576, 5.332], [10.224, 6.617, 5.896], [3.301, 9.052, 10.469], [2.959, 5.87, 12.981], [5.258, 2.691, 10.129], [6.17, 9.784, 20.058], [5.891, 5.716, 7.0], [1.317, 1.88, 8.3], [0.708, 3.971, 6.804], [5.63, 10.417, 9.25], [6.685, 4.173, 12.436], [0.189, 0.71, 8.458], [9.818, 6.382, 7.468], [3.749, 9.038, 12.027], [0.458, 9.828, 7.625], [9.933, 0.17, 5.333], [5.953, 1.192, 10.258], [9.016, 1.282, 6.049], [1.364, 3.746, 11.947], [6.062, 6.858, 5.826], [10.276, 0.503, 9.998], [9.345, 1.273, 7.67], [4.539, 5.926, 7.892], [3.57, 7.628, 9.734], [2.402, 7.455, 7.361], [7.407, 6.956, 10.911], [9.585, 5.311, 5.158], [0.95, 0.196, 11.098], [6.302, 3.642, 10.92], [4.741, 8.423, 7.413], [6.369, 9.136, 9.891], [7.123, 8.517, 11.179], [5.104, 2.772, 8.514], [4.836, 9.217, 13.219], [5.697, 9.625, 5.335], [1.774, 3.389, 7.869], [9.907, 6.698, 11.924], [5.662, 4.224, 6.4], [8.482, 7.143, 14.839], [3.788, 7.325, 8.168], [8.458, 9.302, 11.503], [4.48, 4.543, 23.505], [7.98, 9.795, 23.523], [6.23, 1.878, 22.409], [7.98, 0.763, 22.131], [4.576, 1.929, 18.297], [10.295, 6.427, 16.903], [6.231, 8.501, 23.893], [4.481, 3.29, 21.92], [7.983, 8.544, 21.938], [1.011, 4.828, 18.549], [2.896, 10.119, 20.088], [6.228, 5.69, 23.938], [6.226, 0.444, 23.945], [6.272, 1.993, 20.284], [1.163, 2.159, 18.087], [5.993, 5.966, 18.449], [4.474, 8.653, 19.716], [9.702, 5.89, 18.799], [6.442, 4.47, 19.784], [4.48, 0.762, 22.123], [0.836, 3.283, 19.822], [2.666, 0.786, 18.287], [4.479, 9.797, 23.52], [0.979, 0.764, 22.124], [0.98, 4.544, 23.511], [8.091, 3.233, 19.696], [4.482, 8.542, 21.937], [6.294, 0.674, 18.582], [7.978, 4.542, 23.509], [6.569, 5.55, 16.622], [2.73, 0.447, 23.941], [6.116, 7.305, 20.283], [7.91, 6.904, 18.564], [2.662, 7.471, 20.132], [2.731, 7.132, 22.418], [9.726, 3.251, 23.884], [7.942, 9.802, 18.224], [9.757, 2.046, 20.266], [4.647, 3.306, 19.756], [1.298, 8.854, 19.874], [9.733, 8.503, 23.894], [7.818, 8.502, 19.743], [4.29, 4.718, 18.431], [4.497, 9.93, 18.0], [7.98, 6.018, 22.125], [9.729, 1.881, 22.413], [4.674, 7.431, 18.104], [9.731, 7.134, 22.419], [2.732, 5.691, 23.938], [9.612, 1.557, 15.774], [6.359, 0.446, 16.35], [9.883, 7.774, 20.04], [2.726, 2.435, 20.204], [2.731, 3.251, 23.876], [0.975, 3.29, 21.927], [9.731, 0.446, 23.945], [2.73, 1.88, 22.407], [7.979, 3.291, 21.924], [7.661, 2.016, 18.113], [9.73, 5.691, 23.939], [0.981, 6.015, 22.124], [1.411, 9.663, 18.11], [0.98, 8.541, 21.937], [8.538, 0.007, 16.171], [0.98, 9.798, 23.52], [6.23, 7.133, 22.417], [6.228, 3.249, 23.878], [4.643, 10.098, 15.918], [4.381, 5.594, 15.194], [9.666, 4.638, 20.352], [4.481, 6.016, 22.12], [2.73, 8.503, 23.891], [8.22, 1.268, 12.371], [0.899, 5.464, 13.252], [3.918, 3.42, 13.872], [0.856, 4.142, 14.992], [9.778, 8.949, 16.198], [8.804, 4.267, 18.009], [6.871, 3.039, 13.525], [2.002, 1.865, 14.018], [4.769, 8.383, 14.683], [0.51, 7.337, 14.538], [5.672, 3.164, 15.908], [9.624, 8.684, 13.248], [10.322, 3.344, 16.665], [8.231, 10.075, 14.276], [6.321, 6.681, 14.866], [2.582, 6.196, 16.944], [3.101, 0.76, 16.215], [4.71, 0.188, 13.869]]}, "structure_after_r2SCAN": {"cell_angstrom": [10.5, 10.5, 29.0], "elements": "Si O O O O O Si Si Si O O Si O O O O Si O Si O O Si Si O O O Si O O Si O O Si Si O Si O Si O O Si Si Si O O O O O Si O O O O O O O O O Si O O O Si O Si O Si O O O Si O Hf Hf Hf O O O O O O O O O O O O Hf Hf Hf O O Hf Hf Hf O Hf Hf O Hf Hf O O O O O Hf O O O Hf Hf O Hf O O O Hf O Hf O O O O O O O O Hf O O O O O O Hf Hf Hf O Hf O O O O Ba Dy O O O O O Ba O O Ba Dy Dy O Dy Ba O O", "tags": "111000101110100101011000000101000111100011001001010100101011011010010101222211222112211111121122212121211122111121112212211112222212212122211122111111111111111111", "positions_angstrom": [[8.913, 6.031, 11.051], [9.148, 5.243, 9.643], [4.129, 10.155, 9.535], [1.648, 9.165, 5.433], [3.771, 7.743, 5.055], [7.476, 1.032, 5.696], [4.322, 5.164, 13.502], [8.667, 5.42, 8.109], [10.368, 7.704, 15.524], [2.15, 1.53, 10.882], [5.887, 5.437, 12.781], [5.131, 8.196, 5.842], [0.564, 10.668, 12.538], [7.151, 5.95, 7.989], [3.136, 3.356, 6.998], [6.463, 8.547, 12.468], [9.757, 3.975, 6.086], [8.37, 4.913, 12.114], [4.71, 3.02, 6.97], [4.007, 3.159, 10.832], [2.009, 3.993, 9.348], [0.182, 9.459, 6.049], [2.316, 7.725, 5.751], [6.136, 0.165, 7.718], [9.752, 8.157, 5.711], [8.655, 4.036, 7.275], [6.038, 0.501, 6.158], [1.858, 9.415, 10.582], [9.465, 2.635, 5.281], [2.375, 3.168, 10.74], [4.958, 1.707, 6.032], [1.26, 6.576, 5.332], [10.224, 6.617, 5.896], [3.424, 9.039, 10.492], [3.218, 6.003, 12.732], [5.376, 2.741, 10.104], [6.777, 9.999, 19.771], [5.891, 5.716, 7.0], [1.317, 1.88, 8.3], [0.708, 3.971, 6.804], [5.704, 10.442, 9.261], [6.887, 4.238, 12.273], [0.189, 0.71, 8.458], [9.818, 6.382, 7.468], [3.978, 9.025, 12.011], [0.458, 9.828, 7.625], [9.933, 0.17, 5.333], [6.027, 1.227, 10.25], [9.016, 1.282, 6.049], [1.496, 3.749, 11.919], [6.062, 6.858, 5.826], [10.397, 0.533, 10.019], [9.345, 1.273, 7.67], [4.539, 5.926, 7.892], [3.604, 7.616, 9.738], [2.402, 7.455, 7.361], [7.66, 7.021, 10.741], [9.585, 5.311, 5.158], [1.142, 0.287, 11.061], [6.51, 3.694, 10.76], [4.741, 8.423, 7.413], [6.509, 9.18, 9.847], [7.358, 8.562, 11.07], [5.104, 2.772, 8.514], [5.141, 9.266, 13.114], [5.697, 9.625, 5.335], [1.774, 3.389, 7.869], [10.127, 6.767, 11.792], [5.662, 4.224, 6.4], [8.914, 7.358, 14.806], [3.788, 7.325, 8.168], [8.667, 9.385, 11.38], [5.09, 4.748, 23.21], [8.59, 10.0, 23.228], [6.84, 2.083, 22.113], [8.59, 0.968, 21.836], [5.189, 2.151, 18.05], [10.926, 6.964, 16.825], [6.842, 8.706, 23.597], [5.091, 3.495, 21.625], [8.594, 8.75, 21.643], [1.511, 4.986, 18.21], [3.457, 10.307, 19.854], [6.838, 5.895, 23.643], [6.837, 0.649, 23.649], [6.91, 2.208, 19.983], [1.692, 2.321, 17.82], [6.564, 6.158, 18.15], [5.075, 8.859, 19.441], [10.259, 6.1, 18.548], [7.022, 4.668, 19.485], [5.09, 0.967, 21.828], [1.425, 3.481, 19.534], [3.242, 1.01, 18.082], [5.09, 10.002, 23.225], [1.59, 0.969, 21.829], [1.59, 4.749, 23.215], [8.682, 3.438, 19.419], [5.092, 8.747, 21.642], [6.908, 0.897, 18.311], [8.589, 4.747, 23.214], [6.991, 5.667, 16.31], [3.34, 0.652, 23.646], [6.707, 7.512, 19.996], [8.462, 7.102, 18.263], [3.265, 7.657, 19.822], [3.342, 7.338, 22.122], [10.337, 3.456, 23.588], [8.486, 9.952, 17.875], [10.362, 2.243, 19.976], [5.242, 3.529, 19.489], [1.89, 9.03, 19.58], [10.343, 8.708, 23.599], [8.396, 8.696, 19.437], [4.812, 4.951, 18.22], [5.057, 10.156, 17.775], [8.591, 6.223, 21.83], [10.339, 2.086, 22.117], [5.288, 7.655, 17.816], [10.342, 7.339, 22.123], [3.342, 5.896, 23.643], [10.107, 1.764, 15.31], [6.85, 0.744, 16.118], [10.454, 7.948, 19.785], [3.316, 2.609, 19.896], [3.341, 3.456, 23.581], [1.586, 3.496, 21.631], [10.341, 0.651, 23.65], [3.34, 2.085, 22.112], [8.59, 3.496, 21.628], [8.415, 2.131, 17.832], [10.34, 5.896, 23.643], [1.592, 6.22, 21.829], [2.015, 9.877, 17.834], [1.59, 8.746, 21.641], [8.993, 0.282, 15.88], [1.59, 10.003, 23.224], [6.841, 7.338, 22.122], [6.839, 3.454, 23.582], [5.164, 10.331, 15.714], [4.732, 5.808, 14.939], [10.258, 4.819, 20.085], [5.092, 6.221, 21.824], [3.34, 8.708, 23.595], [8.49, 1.408, 12.197], [1.176, 5.599, 13.106], [4.108, 3.603, 13.737], [1.182, 4.373, 14.878], [10.337, 9.319, 15.706], [9.283, 4.544, 17.745], [7.04, 3.096, 13.352], [2.205, 1.962, 13.973], [5.138, 8.525, 14.618], [0.916, 7.5, 14.281], [5.846, 3.364, 15.677], [9.894, 8.835, 13.118], [10.715, 3.442, 16.485], [8.45, 10.233, 14.076], [6.719, 6.821, 14.586], [3.097, 6.481, 16.748], [3.677, 1.043, 16.016], [5.125, 0.284, 13.636]]}, "notes_on_the_results": {"known_limit": "Where our DFT code holds a lanthanide's 4f shell in the core, it uses pslibrary's PAW files with an added f projector. That projector was set by agreement with VASP, so a repeat in VASP isn't wholly independent. "}, "run_times": ["melt and quench of 2 cells with the learned potential PET-MAD, 64 runs (162 atoms): 2,044 to 5,319 s each on 4 vCPUs (AMD EPYC, Intel Xeon).", "r²SCAN relaxation in our DFT code, 128 runs (162 atoms): 120 to 1,355 s each on 16 vCPUs (AMD EPYC, Intel Xeon).", "HSE06 single point in our DFT code, 4 runs (162 atoms): 487 to 841 s each on 16 vCPUs (AMD EPYC)."]}